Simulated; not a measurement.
{"series": "Reduction of Ti(IV) with 3 × fluoride, at a net charge of q, to Ti(III), with no proton", "what_changes": "the net charge q, by protons", "about": "These values are gathered from the members' own records, and the series may have further members that aren't given here. A pair of members is compared in the methods that have both. The methods disagree on it if two put it in opposite orders, each by more than any stated margin, and it's otherwise too close to tell if one is within that margin. Signs are counted likewise. A percentage is null where the mean size is within the margin. Agreement between methods doesn't show that they're right.", "quantities": [{"quantity": "standard potential against the hydrogen electrode, in V, with 12 outer waters", "methods_and_checks": ["Single points in def2-TZVPD and SMD water, with any CCSD(T) in a local approximation (DLPNO) and near its basis limit, on B3LYP-D4's structures and vibrations of the lowest forms that a learned potential proposed, at 25 °C. Any CCSD(T) has ωB97M-V's outer waters. All methods share their arrangements, which scatter by about 6 kJ/mol a solute, so small differences between members may be chance. Against 76 potentials that were measured, or follow from measured constants, ωB97M-V's values with 12 outer waters were 0.20 V off on average (34% of their mean size), with a mean error of +0.12. The other methods' average misses were: PBE0-D3(BJ) 0.19, r²SCAN-D4 0.31, CCSD(T) 0.08 (on 12). Between like-charged cases that differ only in the ion or the ligand, the 104 changes were off by 35% of their measured mean size, and 96% of the 83 of 0.2 V or more had the right sign. Within one oxidation state, the 46 changes were off by 14% of their measured mean size, and 100% of the 35 of 0.2 V or more had the right sign. The check of ωB97M-V, whose marks were 0.3 V, 50% and 85%, was passed."], "members": [{"member": "q = +1", "note": "[TiF₃(H₂O)₃]⁺ + e⁻ ⇌ [TiF₃(H₂O)₃].", "ωB97M-V": 0.27, "PBE0-D3(BJ)": 0.12, "r²SCAN-D4": -0.43}, {"member": "q = 0", "note": "[TiF₃(OH)(H₂O)₂] + e⁻ ⇌ [TiF₃(OH)(H₂O)₂]⁻.", "ωB97M-V": -0.13, "PBE0-D3(BJ)": -0.24, "r²SCAN-D4": -0.78}, {"member": "q = −1", "note": "[TiF₃(OH)₂]⁻ + e⁻ ⇌ [TiF₃(OH)₂]²⁻.", "ωB97M-V": -0.75, "PBE0-D3(BJ)": -0.87, "r²SCAN-D4": -1.35}], "agreement": {"margin": 0.05, "all methods": {"on_each_member's_sign": {"agree": 2, "disagree": 1}, "on_each_pair's_order": {"agree": 3, "disagree": 0}}, "PBE0-D3(BJ) against ωB97M-V": {"on_each_member's_sign": {"agree": 3, "disagree": 0}, "on_each_pair's_order": {"agree": 3, "disagree": 0}, "mean_difference": -0.127, "mean_absolute_difference_as_percent_of_the_mean_size": 33.0, "mean_absolute_difference_in_changes_between_members_as_percent_of_their_mean_size": 3.9}, "r²SCAN-D4 against ωB97M-V": {"on_each_member's_sign": {"agree": 2, "disagree": 1}, "on_each_pair's_order": {"agree": 3, "disagree": 0}, "mean_difference": -0.65, "mean_absolute_difference_as_percent_of_the_mean_size": 169.6, "mean_absolute_difference_in_changes_between_members_as_percent_of_their_mean_size": 9.8}}}, {"quantity": "standard potential against the hydrogen electrode, in V, with no outer waters", "methods_and_checks": ["Single points in def2-TZVPD and SMD water, with any CCSD(T) in a local approximation (DLPNO) and near its basis limit, on B3LYP-D4's structures and vibrations of the lowest forms that a learned potential proposed, at 25 °C. Each species' form was chosen by ωB97M-V, allowing for outer waters, and so needn't be its lowest without them, or in another method. Against 76 potentials that were measured, or follow from measured constants, ωB97M-V's values with no outer waters were 0.47 V off on average (83% of their mean size), with a mean error of +0.43. The other methods' average misses were: PBE0-D3(BJ) 0.36, r²SCAN-D4 0.27, LC-ωPBE-D3(BJ) 0.44, CCSD(T) 0.29 (on 12). Between like-charged cases that differ only in the ion or the ligand, the 104 changes were off by 29% of their measured mean size, and 99% of the 83 of 0.2 V or more had the right sign. Within one oxidation state, the 46 changes were off by 18% of their measured mean size, and 100% of the 35 of 0.2 V or more had the right sign. The check of ωB97M-V, whose marks were 0.3 V, 50% and 85%, was missed."], "members": [{"member": "q = +1", "note": "[TiF₃(H₂O)₃]⁺ + e⁻ ⇌ [TiF₃(H₂O)₃].", "ωB97M-V": 0.37, "PBE0-D3(BJ)": 0.06, "r²SCAN-D4": -0.44, "LC-ωPBE-D3(BJ)": 0.28}, {"member": "q = 0", "note": "[TiF₃(OH)(H₂O)₂] + e⁻ ⇌ [TiF₃(OH)(H₂O)₂]⁻.", "ωB97M-V": -0.55, "PBE0-D3(BJ)": -0.87, "r²SCAN-D4": -1.35, "LC-ωPBE-D3(BJ)": -0.63}, {"member": "q = −1", "note": "[TiF₃(OH)₂]⁻ + e⁻ ⇌ [TiF₃(OH)₂]²⁻.", "ωB97M-V": -1.22, "PBE0-D3(BJ)": -1.55, "r²SCAN-D4": -2.01, "LC-ωPBE-D3(BJ)": -1.3}], "agreement": {"margin": 0.05, "all methods": {"on_each_member's_sign": {"agree": 2, "disagree": 1}, "on_each_pair's_order": {"agree": 3, "disagree": 0}}, "PBE0-D3(BJ) against ωB97M-V": {"on_each_member's_sign": {"agree": 3, "disagree": 0}, "on_each_pair's_order": {"agree": 3, "disagree": 0}, "mean_difference": -0.32, "mean_absolute_difference_as_percent_of_the_mean_size": 44.9, "mean_absolute_difference_in_changes_between_members_as_percent_of_their_mean_size": 1.3}, "r²SCAN-D4 against ωB97M-V": {"on_each_member's_sign": {"agree": 2, "disagree": 1}, "on_each_pair's_order": {"agree": 3, "disagree": 0}, "mean_difference": -0.8, "mean_absolute_difference_as_percent_of_the_mean_size": 112.1, "mean_absolute_difference_in_changes_between_members_as_percent_of_their_mean_size": 1.3}, "LC-ωPBE-D3(BJ) against ωB97M-V": {"on_each_member's_sign": {"agree": 3, "disagree": 0}, "on_each_pair's_order": {"agree": 3, "disagree": 0}, "mean_difference": -0.0833, "mean_absolute_difference_as_percent_of_the_mean_size": 11.7, "mean_absolute_difference_in_changes_between_members_as_percent_of_their_mean_size": 0.6}}}]}